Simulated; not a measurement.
{"material": "AlN with Mg on 16.7% of the cation sites and Ta on 8.33% of the cation sites, as a (0001) film at +3% biaxial strain", "series": ["AlN with 8 Mg on cation sites and 4 Ta on cation sites, in a cell of 48 formula units, as a film: the strain changes", "AlN with 2n Mg on cation sites and n Ta on cation sites, in a cell of 48 formula units, as a film at +3% strain: the number n changes"], "method": "Plane-wave PAW DFT in our DFT code, with static nuclei, in a neutral periodic cell of 48 formula units, Al36Mg8Ta4N48. Structures were searched with the learned potential PET-MAD, which also proposed the steps, and relaxed on r²SCAN+rVV10's forces at the k-point (¼, ¼, ¼). Values in r²SCAN, PBEsol and LDA are each relaxed again in that functional, on its own lattice, and HSE06's are single points on the r²SCAN+rVV10 structures. Energies, gaps and charges are taken on four k-points that include Γ, after a search for lower electronic states, which also tries spin in the main method, and in the others if the gap is narrow. A gap is between the last filled and the first empty level there, a defect's included. The smooth cutoff is centred at 570 eV, or 510 eV in HSE06. The film is a bulk cell with no surfaces, whose plane is held at this strain from the same composition's stress-free wurtzite phase (positive is tensile). Its height is free. The cations are in one fixed quasi-random arrangement. Coordinations are Hoppe's effective ones, with their weighted bond lengths. The layered structure is the wurtzite's own cell, relaxed with each column's mean buckling held at zero, so it needn't be a minimum. Two cells' levels are lined up by the mean electrostatic potential at their N atoms. There is no vibrational, surface or interface energy.", "known_errors": ["The checks against measurements give mean differences, for r²SCAN+rVV10 unless another method is named. Our marks were set beforehand. A value's is in brackets, and changes between compositions or stresses have to be within 50% of their size, with 80% going the right way.", "The lattice constant a, against AlScN and GaScN films: 0.8% off on 13 values (mark 1%); the changes are 31% off; 9 of 9 go the right way. This met our marks.", "The ratio c/a, against AlScN, AlBN, GaScN and ZnMgO films: 0.9% off on 20 values (mark 1.5%); the changes are 33% off; 12 of 12 go the right way. This met our marks.", "The HSE06 gap, against AlScN, AlBN, AlYN and ZnMgO films: 12% off on 13 values (mark 10%); the changes are 39% off; 7 of 8 go the right way. This missed our marks.", "The dopant's share past which rock salt is lower than wurtzite, against where it first appears in films: 33% off on 4 values (mark 25%). This missed our marks. It's 49% against 35 to 40% in AlScN, 37% against 58% in ZnMgO, and 19% against 30% in AlCrN.", "Other dopants weren't checked, nor the effects of vacancies or strain.", "VASP's r²SCAN+rVV10 differs by 1% on 7 energies (of 339 meV per formula unit on average).", "In undoped crystals, on 33 energies (of 350 meV per formula unit on average), the differences from the RPA are 3% for r²SCAN+rVV10, 5% for r²SCAN, 9% for PBEsol, 6% for LDA and 4% for HSE06.", "A doped cell's stress-free phases are searched twice, the second time harder. So a lower form may remain.", "Another quasi-random arrangement of the dopants changed 36 energies between phases by 5% on average, and 27 meV per formula unit at most."], "energy_over_the_wurtzite_phase_meV_per_formula_unit": {"layered hexagonal (held flat)": {"r²SCAN+rVV10": 120.7, "r²SCAN": 130.8, "PBEsol": 94.9, "LDA": 87.5, "HSE06": 124.4, "methods_agree_on_the_sign": "yes"}}, "lowest_of_these": {"r²SCAN+rVV10": "wurtzite", "r²SCAN": "wurtzite", "PBEsol": "wurtzite", "LDA": "wurtzite", "HSE06": "wurtzite"}, "changes": {"from": "AlN with Mg on 16.7% of the cation sites and Ta on 8.33% of the cation sites, as a (0001) film at 0% biaxial strain", "the layered hexagonal (held flat) phase's energy over the wurtzite phase's, in meV per formula unit": {"r²SCAN+rVV10": -196.3, "r²SCAN": -193.9, "PBEsol": -187.6, "LDA": -194.4, "HSE06": -193.6, "methods_agree_on_the_sign": "yes"}, "the wurtzite phase's gap, in eV": {"r²SCAN+rVV10": 0.12, "r²SCAN": 0.14, "PBEsol": 0.09, "LDA": 0.05, "HSE06": 0.12, "methods_agree_on_the_sign": "yes"}, "the wurtzite phase's last filled and first empty levels, in eV": {"HSE06": [0.04, 0.17]}}, "phases": {"wurtzite": {"search": "PET-MAD relaxed 17 starts, of which 17 kept this phase, and r²SCAN+rVV10 refined 1.", "r²SCAN+rVV10": {"a_A": 3.275, "c_A": 4.886, "c_over_a": 1.492, "mean_u": 0.3968, "least_and_most_buckling_of_a_column_A": [0.29, 0.6], "volume_per_cation_site_A3": 22.7, "by_element": {"Al": {"coordination": 3.9, "bond_A": 1.917, "bader_charge_e": 2.49}, "Mg": {"coordination": 4.0, "bond_A": 2.082, "bader_charge_e": 1.7}, "Ta": {"coordination": 3.9, "bond_A": 1.96, "bader_charge_e": 2.52}, "N": {"coordination": 3.8, "bond_A": 1.941, "bader_charge_e": -2.36}}, "mean_stress_in_the_plane_GPa": 10.0}, "r²SCAN": {"a_A": 3.279, "c_A": 4.9}, "PBEsol": {"a_A": 3.284, "c_A": 4.878}, "LDA": {"a_A": 3.258, "c_A": 4.83}, "gap_eV": {"r²SCAN+rVV10": 2.46, "r²SCAN": 2.49, "PBEsol": 2.08, "LDA": 2.03, "HSE06": 3.29}}, "layered hexagonal (held flat)": {"r²SCAN+rVV10": {"a_A": 3.275, "c_A": 4.294, "c_over_a": 1.311, "mean_u": 0.5, "least_and_most_buckling_of_a_column_A": [0.0, 0.0], "volume_per_cation_site_A3": 19.95, "by_element": {"Al": {"coordination": 4.2, "bond_A": 1.909, "bader_charge_e": 2.52}, "Mg": {"coordination": 4.6, "bond_A": 2.037, "bader_charge_e": 1.7}, "Ta": {"coordination": 4.5, "bond_A": 1.98, "bader_charge_e": 2.55}, "N": {"coordination": 4.2, "bond_A": 1.933, "bader_charge_e": -2.39}}, "mean_stress_in_the_plane_GPa": -12.6}, "r²SCAN": {"a_A": 3.279, "c_A": 4.303}, "PBEsol": {"a_A": 3.284, "c_A": 4.297}, "LDA": {"a_A": 3.258, "c_A": 4.254}, "gap_eV": {"r²SCAN+rVV10": 0.93, "r²SCAN": 0.95, "PBEsol": 0.66, "LDA": 0.6, "HSE06": 1.66}, "last_filled_and_first_empty_levels'_shifts_from_the_wurtzite_phase_eV": {"HSE06": [0.8, -0.83]}}}, "r²SCAN+rVV10_structure_of_the_wurtzite_phase": {"cell_A": [[9.826, 0.0, 0.0], [0.0, 11.346, 0.0], [0.0, 0.0, 9.773]], "fractional_positions": {"Al": "0.9996 0.0014 0.9996; 0.1607 0.2504 0.0011; 0.9969 0.1644 0.2498; 0.1564 0.4118 0.2527; 0.9970 0.0013 0.5013; 0.1568 0.2531 0.4953; 0.9924 0.1674 0.7530; 0.1558 0.4177 0.7543; 0.9975 0.5003 0.0016; 0.0023 0.6617 0.2542; 0.1624 0.9247 0.2557; 0.9946 0.4954 0.5024; 0.1546 0.7559 0.4995; 0.9910 0.6615 0.7521; 0.1594 0.9239 0.7574; 0.3322 0.1706 0.2623; 0.5039 0.4074 0.2553; 0.5069 0.2488 0.4916; 0.3343 0.4910 0.9998; 0.5061 0.7539 0.9907; 0.5036 0.9305 0.2583; 0.5081 0.7558 0.5011; 0.5064 0.9199 0.7531; 0.8316 0.2463 0.0023; 0.6699 0.1626 0.2526; 0.6722 0.9991 0.5007; 0.8337 0.2502 0.4998; 0.6752 0.1643 0.7530; 0.8350 0.4153 0.7527; 0.6662 0.4977 0.9937; 0.8409 0.7522 0.9936; 0.8352 0.9249 0.2524; 0.6746 0.4922 0.5075; 0.8397 0.7549 0.5027; 0.6778 0.6652 0.7557; 0.8363 0.9180 0.7544", "Mg": "0.1535 0.7558 0.9927; 0.3322 0.0000 0.0008; 0.5054 0.2513 0.0006; 0.3317 0.9975 0.4840; 0.5067 0.4160 0.7497; 0.3307 0.4887 0.4925; 0.6706 0.9998 0.9962; 0.8390 0.4099 0.2459", "Ta": "0.3310 0.1664 0.7355; 0.3289 0.6682 0.2483; 0.3320 0.6665 0.7502; 0.6710 0.6682 0.2404", "N": "0.9999 0.0006 0.1968; 0.1655 0.2486 0.1968; 0.9979 0.1645 0.4456; 0.1491 0.4121 0.4430; 0.9977 0.0038 0.6952; 0.1555 0.2552 0.6933; 0.9993 0.1690 0.9462; 0.1646 0.4169 0.9486; 0.0118 0.5073 0.1929; 0.1642 0.7518 0.2082; 0.9976 0.6646 0.4491; 0.1486 0.9114 0.4469; 0.9985 0.4998 0.6982; 0.1603 0.7509 0.6993; 0.9870 0.6576 0.9417; 0.1551 0.9250 0.9438; 0.3327 0.0031 0.2219; 0.5000 0.2457 0.2155; 0.3288 0.1828 0.4589; 0.5164 0.4138 0.4488; 0.3332 0.9942 0.7032; 0.5066 0.2377 0.6906; 0.3204 0.1776 0.9299; 0.5001 0.4288 0.9588; 0.3307 0.4970 0.2054; 0.4978 0.7558 0.1935; 0.3341 0.6810 0.4464; 0.5163 0.9099 0.4486; 0.3167 0.5053 0.7044; 0.5081 0.7449 0.6951; 0.3417 0.6606 0.9498; 0.4999 0.9052 0.9396; 0.6686 0.9978 0.2090; 0.8335 0.2357 0.1951; 0.6714 0.1633 0.4497; 0.8337 0.4152 0.4561; 0.6714 0.9975 0.6971; 0.8350 0.2513 0.6949; 0.6783 0.1716 0.9392; 0.8335 0.4158 0.9516; 0.6571 0.5058 0.1945; 0.8422 0.7508 0.1964; 0.6697 0.6665 0.4405; 0.8360 0.9151 0.4471; 0.6819 0.5087 0.6992; 0.8337 0.7516 0.6953; 0.6707 0.6687 0.9555; 0.8473 0.9095 0.9449"}}, "run_times": ["one phase's search with PET-MAD, and its r²SCAN+rVV10 relaxations in our DFT code, 2 runs (96 atoms): 186 to 250 s each on 8 vCPUs (AMD EPYC).", "one phase's r²SCAN+rVV10 relaxations in our DFT code as a clamped film, with starts and steps from PET-MAD (96 atoms): 202 s on 8 vCPUs (Intel Xeon).", "one route's r²SCAN+rVV10 relaxations and elastic bands in our DFT code, with starts and steps from PET-MAD (96 atoms): 687 s on 8 vCPUs (Intel Xeon).", "r²SCAN+rVV10 single points in our DFT code, with a search for lower electronic states and Bader charges (96 atoms): 432 s on 8 vCPUs (AMD EPYC).", "the phases, bands and saddle relaxed again in r²SCAN, in our DFT code, with steps from PET-MAD (96 atoms): 963 s on 8 vCPUs (Intel Xeon).", "r²SCAN single points in our DFT code, with a search for lower electronic states (96 atoms): 248 s on 8 vCPUs (AMD EPYC 9755).", "the phases, bands and saddle relaxed again in PBEsol, in our DFT code, with steps from PET-MAD (96 atoms): 457 s on 8 vCPUs (AMD EPYC).", "PBEsol single points in our DFT code, with a search for lower electronic states (96 atoms): 363 s on 8 vCPUs (AMD EPYC).", "the phases, bands and saddle relaxed again in LDA, in our DFT code, with steps from PET-MAD (96 atoms): 589 s on 8 vCPUs (Intel Xeon).", "LDA single points in our DFT code, with a search for lower electronic states (96 atoms): 300 s on 8 vCPUs (Intel Xeon).", "HSE06 single points in our DFT code, with a search for lower electronic states (96 atoms): 57 s on one H100."]}